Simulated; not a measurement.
{"formula": "CaGa2S4", "space_group": "Fddd", "property": "point defect", "of": {"defect": "Li on Ca's site", "site": ["Ca", "8b", 0.125, 0.125, 0.625]}, "method": {"name": "r²SCAN supercell at one k-point, searched from several starting structures in PBEsol, corrected for its size, and set against HSE06's band edges", "program": "VASP 6.6.1, with our DFT code for the band edges and the permittivity, and pydefect 0.10.1 for the correction", "known_error": "Twenty-four acceptors' levels were 0.26 eV from measured ones on average, and mostly too deep, and localised holes were up to 0.8 eV too deep; formation energies were 0.5 eV off for Schottky and Frenkel pairs, nearly all in halides, and a like calculation of neutral oxygen vacancies was 0.8 eV off."}, "notes": ["The remaining notes are on the crystal's structure and ground state.", "The gap in r²SCAN is typically 20 to 30% too narrow, by our tests."], "caution": "Some of these results are doubtful; see the notes after them.", "values": {"host_band_gap_eV": 3.95, "stable_charges": [0, -1], "further_charges_may_be_stable": true, "transition_levels": [{"charges": "0/-1", "above_valence_band_eV": 0.58, "below_conduction_band_eV": 3.37, "kind": "hole localised at the defect"}], "formation_energy_with_fermi_level_at_valence_band_top_eV": {"+1": 1.98, "0": 1.67, "-1": 2.25}, "formation_energy_with_fermi_level_in_mid_gap_eV": 0.28, "growth_for_these_energies": {"favours_the_defect": "most", "chemical_potentials_from_elements_at_0_K_eV": {"Li": -2.74, "Ca": -5.17}, "in_equilibrium_with": ["elemental S", "solid Ga₂S₃ from the Materials Project", "solid LiGaS₂ from the Materials Project"]}, "unpaired_electrons": {"0": 1, "-1": 0}, "capture_of_a_carrier": {"charge_before": 0, "captures": "electron", "zero_phonon_line_eV": 3.37, "relaxation_energy_eV": 0.51, "mean_phonon_energy_meV": 29, "huang_rhys_factor": 17.9, "classical_barrier_to_nonradiative_capture_eV": 3.99, "emission_peak_if_radiative_eV": 2.86, "emission_width_at_300_K_eV": 0.4}}, "structure": {"origin_choice": 2, "cell": {"a": 12.15, "b": 20.129, "c": 20.23}, "sites": [["Ca", "8a", 0.125, 0.125, 0.125], ["Ca", "8b", 0.125, 0.125, 0.625], ["Ca", "16g", 0.125, 0.125, 0.3728], ["Ga", "32h", 0.0861, 0.3043, 0.2498], ["Ga", "32h", 0.1243, 0.2617, 0.7507], ["S", "32h", 0.0008, 0.3439, 0.4986], ["S", "32h", 0.0015, 0.2502, 0.6653], ["S", "32h", 0.0014, 0.0002, 0.9147], ["S", "32h", 0.0158, 0.0814, 0.7512]], "relaxed_in": "r²SCAN", "starting_structure": "a calculated one from the Materials Project"}, "ground_state": {"method": "r²SCAN", "program": "our DFT code", "energy_above_hull_meV_per_atom": 0, "magnetic_order": "none"}, "notes_on_the_results": {"notes": ["Charges from +3 to −1 were calculated, in a supercell of 56 atoms whose images lie 11.8 Å apart. There, at one mean-value k-point, away from Γ, VASP relaxed 19 defect structures with PBEsol, and then, with r²SCAN, the best at each charge that the defect held. A relaxation stops, often at its first step in the second functional, once it is predicted to gain under 4 meV more in the first or 8 meV in the second, and that gain is counted. One that runs out of steps may have up to 50 meV left. The size correction (after Kumagai and Oba) uses a static permittivity of 8.9 to 11.3 by axis. Of three sites it is on the one that is lowest at a charge of −1, by 0.00 and 0.02 eV in PBEsol. Its other charges were started only there, and on another site its levels may differ.", "Aligned by the mean electrostatic potential, HSE06's valence-band top lies 0.39 eV below r²SCAN's, and its conduction-band bottom 0.34 eV above r²SCAN's, whose gap is 3.22 eV with the supercell's settings. Unless it is said below, a deep level stays put while those edges move, so its depth changes by that edge's shift.", "At the level (0/−1) the hole is localised on a single S (one with 1 Ca and 2 Ga neighbours). Its energy is taken from the orbital that it empties, in the distorted cell with that orbital filled, since r²SCAN would spread it out, and moves with the valence-band top from r²SCAN to HSE06. It isn't known whether the defect can turn positive, since no starting structure put a second hole into the first one's distortion.", "At a charge of −1, it has 4 S at 2.74 to 2.77 Å, where Ca had 8 S at 3.01 to 3.04 Å (of which 4 S are now 3.42 to 3.55 Å away), and lies 0.7 Å off the site. At a charge of 0 the defect has the localised hole. 57% of its orbital is on one S, with 9% on another S nearby. The first S's 2 bonds to Ga, of 2.28 Å, lengthen by 0.06 Å, and its bond to Ca, of 2.97 Å, lengthens by 0.05 Å. The S moves 0.23 Å relative to those neighbours.", "At a charge of +1 it or the atoms near it can rearrange, but the best such structure that was found misses being stable by 0.31 eV where it comes nearest: it has 5 S at 2.56 to 3.16 Å, where Ca had 8 S at 3.01 to 3.04 Å (of which 3 S are now 3.37 to 3.72 Å away), and lies 0.6 Å off the site, and one S atom has moved 1.1 Å towards the defect's site, and two S have formed a bond of 2.13 Å.", "At a charge of 0 the defect can capture an electron from the conduction-band bottom, which frees 3.37 eV. The atoms then move, by 2.9 amu^½ Å in mass-weighted distance, and give 0.51 eV to phonons, so the emission peaks at 2.86 eV. Of that relaxation, 0.15 eV is the correction for the cell's size, mostly for the ions' polarisation beyond it. The motion and its forces are only those within the cell. By the forces that set off that motion, the phonons' mean energy is 29 meV, and so the Huang–Rhys factor is 18. That makes the band 0.28 eV wide at half its height in the cold, and 0.40 eV at 300 K. The two states' parabolas cross 4.0 eV up, which is the classical barrier to capture without light. Any error in HSE06's gap passes into these energies. Stiff modes rule the phonons' mean energy, so the Huang–Rhys factor is a lower bound. The electron is taken from its band's edge, though by this method it first traps itself in this crystal, by perhaps 0.17 eV, which would lower the zero-phonon line by as much. In our tests in GaN, this method's emission peaks were 0.15 to 0.9 eV too low.", "These further numbers aren't settled. A state at a charge of +2 isn't counted, since this method can't put a further, loosely held hole on the same footing as the trapped first one. If it is counted, then by r²SCAN's own states, at +3, +2, +1, 0 and −1, without the trapped one, (+2/−1) lies 0.14 eV above the valence-band top.", "With the Fermi level less than 1.70 eV below the conduction-band bottom its energy is below zero, so it would form until it had pushed the Fermi level back.", "Only the nearest neighbours are listed, so longer bonds may be left out. HSE06 often makes so wide a gap too narrow, by a few tenths of an eV or, in the widest, by over 2 eV, so levels may lie further from one edge or both than is given, and one just inside the true gap may be missed. The edges' error also passes into the formation energies of charged states, and of those with a shallow or localised carrier."]}, "run_times": {"this_property": ["Our DFT code, r²SCAN single point (56 atoms, 2×2×2 k-mesh): 32 s on 4 vCPUs (AMD EPYC).", "Our DFT code, HSE06 single point with band energies (56 atoms, 4 k-points, bands at 4 k-points): 9.2 min on 32 vCPUs (AMD EPYC).", "Our DFT code, r²SCAN single point with band energies (56 atoms, 3×3×3 k-mesh, bands at 4 k-points): 23 s on 16 vCPUs (AMD EPYC).", "Our DFT code, r²SCAN DFPT Γ-point phonons, permittivity and Born charges with their ground state (56 atoms, 2×2×2 k-mesh, further k-points of its own for the field's response): 4.0 min on 16 vCPUs (AMD EPYC).", "pydefect, finite-size charge corrections, 29 runs: 2 to 3 s each on 4 vCPUs, summing to 65 s.", "Its runs, timed or not, include those on the perfect crystal, and any on an element, but not those behind its hull of competing phases."]}}